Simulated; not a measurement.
{"formula": "CaNi(SO4)2", "space_group": "C2/m", "property": "effective masses", "method": {"name": "r²SCAN+U without spin–orbit coupling or phonons, as the bare bands' conductivity masses, averaged over each edge's carriers at 300 K", "program": "The DFT code and BoltzTraP2 26.3.1"}, "notes": ["A carrier's mass is the harmonic mean over directions.", "The distance to the next band is the least at one k-point, among the states within 0.1 eV of the edge.", "The masses are averaged over magnetic domains.", "The moments are held in their order, which a real crystal may have lost at 300 K. Another order, even of nearly the same energy, can halve or double a heavy mass.", "Values are capped at 50 mₑ. A heavier mass is only rough, and the interpolation's noise can make it far too light.", "These masses can depend strongly on the U, and with the same U two codes differed by a quarter in one of our tests. Real carriers in such a crystal may hop as small polarons, which are left out.", "The remaining notes are on the crystal's structure and ground state.", "In our tests on oxides of divalent Mn or Ni, the gap in r²SCAN with a U was mostly too narrow, by up to 1.8 eV.", "r²SCAN+U can choose the wrong magnetic order, or give one to a crystal that really has none."], "caution": "Some of these results are doubtful; see the notes after them.", "values": {"electron_mass_mₑ": "over 50", "electron_masses_by_direction_mₑ": {"along b": 35, "at 34° from a": "over 50", "at 34° from the normal to the ab plane": "over 50"}, "electron_density_of_states_mass_mₑ": 28, "effective_density_of_conduction_states_at_300_K_per_cm3": 3.8e+21, "distance_to_the_next_conduction_band_of_its_spin_eV": 0.1, "hole_mass_mₑ": 4.3, "hole_masses_by_direction_mₑ": {"along b": 2.6, "at 2° from the normal to the bc plane": 3.4, "at 2° from c": 43}, "hole_density_of_states_mass_mₑ": 4.7, "effective_density_of_valence_states_at_300_K_per_cm3": 2.6e+20, "distance_to_the_next_valence_band_of_its_spin_eV": 0.06}, "structure": {"cell": {"a": 7.978, "b": 5.217, "c": 6.996, "beta": 92.4}, "sites": [["Ca", "2a", 0, 0, 0], ["Ni", "2c", 0, 0, 0.5], ["S", "4i", 0.3636, 0, 0.7251], ["O", "4i", 0.248, 0, 0.5589], ["O", "4i", 0.2827, 0, 0.91], ["O", "8j", 0.0272, 0.2667, 0.2799]], "relaxed_in": "r²SCAN+U (U = 2.4 eV on Ni)", "starting_structure": "a calculated one from the Alexandria database"}, "ground_state": {"method": "r²SCAN+U", "program": "dft", "energy_above_hull_meV_per_atom": 15, "magnetic_order": "antiferromagnetic"}, "notes_on_the_results": {"notes": ["Electrons: 35.4 mₑ along b, 150 at 34° from a and 830 at 34° from the normal to the ab plane, with a harmonic mean of 83. Their density-of-states mass, with all bands and valleys, is 28.3 mₑ. At the edge's own wavevector, the next band of its spin lies 0.13 eV higher. Among the states within 0.1 eV of the edge, that vertical distance falls to about 0.10 eV.", "The magnetic cell is twice as large as the crystal's primitive cell. That folds the bands, so the next band can be the same one, brought from another wavevector."], "on_the_method": {"known_error": "We have no test on magnets or on bands as narrow as its electrons' and holes', whose masses depend strongly on the functional and the U, and whose real carriers often hop as small polarons."}}, "run_times": {"this_property": ["r²SCAN+U single point with band energies, 6 runs (24 atoms, 144 k-points, spin-polarised): from 23 s (bands at 14 k-points) to 91 s (bands at 296 k-points) on 16 vCPUs (AMD EPYC), summing to 5.6 min.", "BoltzTraP2, band interpolation and Boltzmann transport (24 atoms, 14 bands, 361 irreducible k-points): 8 s on 4 vCPUs (AMD EPYC).", "Together these used 90 vCPU-minutes."]}}